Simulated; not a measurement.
{"formula": "Cs2CuBr3Cl", "space_group": "Immm", "property": "relaxed structure and formation energy", "method": {"name": "r²SCAN+rVV10", "program": "dft"}, "notes": ["A learned potential took the relaxation's first steps, and DFT finished it. No distortion of lower symmetry was looked for, except any that an order of spins or orbitals brings, so the crystal may be unstable against one.", "The hull is built from a list of measured and predicted phases of these elements, in the same method. Most of those were relaxed by a learned potential and then loosely by DFT, which in a few left the potential's cell as it was.", "In our tests the cohesive energies of 22 transition metals missed by 0.4 eV per atom on average, and a compound carries its elements' errors in proportion.", "The states at the Fermi level are averaged over about 0.1 eV.", "A label such as Br1 counts that element's sites, in the structure's order.", "The formation energy is relative to bcc Cs, fcc Cu, solid Br₂ and Cl₂ molecules.", "Our list of phases has no other structure of this formula, so none was compared.", "Without a U, r²SCAN+rVV10 can turn an insulating oxide or halide with moments into a metal.", "r²SCAN+rVV10 can give a metal moments that are too large, or that the real one lacks, and can choose the wrong order."], "caution": "Some of these results are doubtful; see the notes after them.", "structure": {"cell": {"a": 5.238, "b": 5.165, "c": 16.972}, "sites": [["Cs", "4i", 0, 0, 0.3596], ["Cu", "2a", 0, 0, 0], ["Br", "2b", 0, 0.5, 0.5], ["Br", "4i", 0, 0, 0.1465], ["Cl", "2d", 0.5, 0, 0.5]], "relaxed_in": "r²SCAN+rVV10", "before_relaxation": {"source": "a calculated one from the Alexandria database", "space_group": "Immm", "cell": {"a": 5.281, "b": 5.456, "c": 17.244}, "sites": [["Cs", "4i", 0, 0, 0.3629], ["Cu", "2a", 0, 0, 0], ["Br", "2b", 0, 0.5, 0.5], ["Br", "4i", 0, 0, 0.1437], ["Cl", "2d", 0.5, 0, 0.5]]}}, "values": {"formation_energy_eV_per_atom": -1.445, "energy_above_hull_meV_per_atom": 29, "cohesive_energy_eV_per_atom": 3.08, "band_gap_eV": 0.0, "states_at_fermi_level_per_eV_per_atom": 0.14, "unenhanced_sommerfeld_coefficient_mJ_per_K2_per_mol_of_atoms": 0.33, "density_g_per_cm3": 4.37, "volume_Å3_per_atom": 32.8, "magnetic_order": "ferromagnetic", "kind_of_order_is_decided_in_this_method": false, "net_moment_μB_per_formula_unit": 1.0, "dimensions_of_bonding": 3, "is_polar": false, "nearest_neighbours_Å": {"Cu–Br": 2.49, "Cu–Cl": 2.58, "Cs–Br": 3.51}, "neighbours": {"Cs": "7 Br (2 at 3.51, 1 at 3.62 and 4 at 3.68 Å) and 2 Cl at 3.54 Å", "Cu": "4 Br (2 at 2.49 and 2 at 2.62 Å) and 2 Cl at 2.58 Å [CuBr₄Cl₂ octahedron]", "Br1": "2 Cu at 2.62 Å (180° apart) and 4 Cs at 3.51 Å", "Br2": "1 Cu at 2.49 Å and 5 Cs (1 at 3.62 and 4 at 3.68 Å)", "Cl": "2 Cu at 2.58 Å (180° apart) and 4 Cs at 3.54 Å"}, "lowest_mixture_of_other_formulas": [{"formula": "CsCuBr2Cl", "space_group": "I4/mmm", "share_of_atoms": 0.714, "formation_energy_eV_per_atom": -1.239, "structure_is_from": "OQMD"}, {"formula": "CsBr", "space_group": "Pm-3m", "share_of_atoms": 0.286, "formation_energy_eV_per_atom": -2.06, "structure_is_from": "the Materials Project"}], "energy_above_that_mixture_meV_per_atom": 29}, "notes_on_the_results": {"notes": ["Another state ties with parallel spins, which are shown by convention.", "Through its 4 Br and 2 Cl, Cu shares corners with 4 Cu (Cu–Cl/Br–Cu 180°). That count leaves out Cs.", "The magnetic order is undecided, since the lowest states are too close to rank with confidence.", "Its electrons could fill whole bands, but these overlap the next by at least 1.25 eV."], "on_the_method": {"known_error": "On compounds with a large volume per atom in our tests, it missed measured formation enthalpies by 0.06 eV per atom and volumes by 1.7% on average. Its competing phases and elements may have used any of our builds. Put on one zero, their energies agreed within 0.13 meV per atom in nine of ten, but about one magnetic run in fifty ended in another state."}}, "run_times": {"relaxation_and_ground_state": ["The learned potential PET-MAD, first guess at the structure, which DFT may not use (7 atoms): 14 s on 4 vCPUs (AMD EPYC).", "r²SCAN+rVV10 single point, 7 runs (7 atoms): from 14 s (36 k-points, spin-polarised) to 35 s (196 k-points, spin-polarised, light settings) on 4 vCPUs (Intel Xeon), summing to 2.8 min.", "r²SCAN+rVV10 single point, 10 runs (spin-polarised): from 9 s (7 atoms, 320 k-points, light settings) to 83 s (28 atoms, 98 k-points) on 16 vCPUs (Intel Xeon), summing to 4.9 min.", "r²SCAN+rVV10 relaxation (7 atoms, 147 k-points, spin-polarised, 6 steps): 18 s on 16 vCPUs (Intel Xeon).", "r²SCAN+rVV10 single point with band energies, 2 runs (7 atoms, 392 k-points, spin-polarised): 37 s (bands at 184 k-points) and 43 s (bands at 18 k-points) on 16 vCPUs (Intel Xeon).", "Together these used 1.9 vCPU-hours."]}}